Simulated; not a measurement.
{"formula": "Ni2As3", "space_group": "R-3c", "property": "Bader charges", "method": {"name": "r²SCAN, with Bader's analysis of the density", "program": "our DFT code", "known_error": "In our tests on over 100 crystals, our DFT code's and VASP's mean charges of an element differed by 0.01 e in the median, and by about 0.3 e at most, in perchlorates, where our DFT code's match a calculation with all the electrons."}, "notes": ["A Bader charge is not an oxidation state: in a salt it's usually smaller, and in an alloy it also counts how the atoms share the space.", "Our own script averages the atoms' charges, and gives any maximum of the density on a bond between two like atoms of a non-metal or metalloid to those atoms.", "Electrons between the atoms, as in an electride, count as an atom's unless the density has a maximum there."], "values": {"mean_charges_e": {"Ni": 0.09, "As": -0.06}, "mean_basin_volumes_Å3": {"Ni": 11.3, "As": 18.6}}, "structure": {"cell": {"a": 6.181, "c": 14.223}, "sites": [["Ni", "12c", 0, 0, 0.1579], ["As", "18e", 0.3295, 0, 0.25]], "relaxed_in": "r²SCAN", "starting_structure": "a calculated one from the Alexandria database"}, "ground_state": {"method": "r²SCAN", "program": "our DFT code", "energy_above_hull_meV_per_atom": 87, "magnetic_order": "none"}, "run_times": {"this_property": ["Our DFT code, r²SCAN single point with Bader charges (10 atoms, 676 k-points): 22 s on 4 vCPUs (AMD EPYC)."]}}